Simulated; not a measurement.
{"formula": "Ba4NpTa3O12", "space_group": "Im-3m", "property": "band gap", "method": {"name": "HSE06, without phonons or spin–orbit coupling", "program": "dft", "known_error": "In our tests HSE06 left no gap in two magnets that are measured to have one of about 1 eV or more."}, "notes": ["The calculation keeps the crystal's symmetry, so it could miss a gap that needs orbitals or charges to order, or atoms to pair.", "Spin–orbit coupling, which is left out, can open a gap in a partly filled 4d or 5d shell.", "The remaining notes are on the crystal's structure and ground state.", "A partly filled 5f shell has several states in r²SCAN, and a calculation can end in one that is up to 0.1 eV per atom above the lowest, with another gap and another ranking of the magnetic orders.", "The ground state's moments on neptunium are the spins alone, without the orbital moments that spin–orbit coupling brings. The real moments on neptunium, and their order, may be quite different, or they may vanish.", "Without a U, r²SCAN can turn an insulating oxide or halide with moments into a metal.", "r²SCAN can give a metal moments that are too large, or that the real one lacks, and can choose the wrong order."], "caution": "The crystal's structure or ground state is in some doubt; see the notes after the results.", "structure": {"cell": {"a": 8.366}, "sites": [["Ba", "8c", 0.25, 0.25, 0.25], ["Np", "2a", 0, 0, 0], ["Ta", "6b", 0, 0.5, 0.5], ["O", "12d", 0.25, 0, 0.5], ["O", "12e", 0.2637, 0, 0]], "relaxed_in": "r²SCAN", "starting_structure": "a calculated one from the Alexandria database"}, "values": {"band_gap_eV": 0.0}, "ground_state": {"method": "r²SCAN", "program": "dft", "energy_above_hull_meV_per_atom": 75, "band_gap_eV": 0.0, "band_gap_with_spin_orbit_eV": 0.0, "magnetic_order": "antiferromagnetic"}, "notes_on_the_results": {"notes": ["The remaining notes are on the crystal's structure and ground state.", "The ground state's Fermi level lies about 0.7 eV above a gap of about 0.8 eV, with 6 electrons between them for every 40 atoms. r²SCAN puts the filled 5f levels of neptunium too high and the empty ones too low, which can close a gap."]}, "run_times": {"this_property": ["HSE06 single point with band energies, 2 runs (40 atoms, 32 k-points, bands at 6 k-points, spin-polarised): 40 to 47 min each on 32 vCPUs (Intel Xeon).", "PBEsol+U single point, 3 runs (40 atoms, 4 k-points, spin-polarised): 28 to 63 s each on 4 vCPUs (Intel Xeon), summing to 2.2 min.", "PBEsol+U search for the lowest filling of the orbitals (40 atoms, 4 k-points, spin-polarised, light settings): 9.8 min on 4 vCPUs (Intel Xeon).", "HSE06 single point with band energies, with its SCF unconverged, 2 runs (40 atoms, 32 k-points, bands at 6 k-points, spin-polarised): 11 to 17 min each on 32 vCPUs (Intel Xeon).", "Together these used 62 vCPU-hours."]}}